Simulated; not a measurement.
{"formula": "Ca3In5Br12", "space_group": "P-62m", "property": "orbital make-up of the electronic states", "method": {"name": "r²SCAN+rVV10, with Löwdin's projections of the states", "program": "our DFT code", "known_error": "In our tests on 61 crystals, our DFT code and VASP agreed within 0.05 eV on a centre and 1 point on a share nine times in ten, but another choice of orbitals often changes a share by 10 to 60% of itself, and typically moves a centre by 0.1 eV, or by 0.3 for an early metal's d and 0.7 for a metal's p."}, "notes": ["Our DFT code projects the states on free atoms' orbitals, made orthogonal by Löwdin's method, and our own script averages over energy, so counts and shares are approximate.", "A shell's centre is the mean energy of the middle 80% of its filled states, over all its element's atoms, and its marks are the means around their 10% and 90% points. Its count includes its share of the bonds, so a formally empty shell has one too.", "Energies are from the Fermi level, and states are counted down to −17 eV. A shell may have gaps between its marks, so its centre is a mean and needn't be a level. Weight in a distant band can pull a mark far out, and the centre too.", "Densities of states are of both spins, and are converged to about 5%, except beside narrow peaks and in dips. Those at the Fermi level are averaged over about 0.1 eV, so beside a steep edge they take in its tail.", "The rest of the states lies in shells that aren't named, such as most elements' outer s, or in no orbital, as between the atoms. Most metals' empty p shells aren't projected on, so their neighbours' counts and shares take in part of that weight.", "The empty d shell of Ca is projected on for the shares, and not for the counts.", "The d shell of Ca is wide enough to take in part of the neighbours' states, so its weight at the Fermi level can be too high.", "These states are calculated without spin–orbit coupling, which would split Br 4p and In 5p."], "caution": "The crystal's structure or ground state is in some doubt; see the notes after the results.", "values": {"filled_shells": {"In 5s": {"electrons_per_atom": 1.8, "centre_eV": -2.72, "lower_mark_eV": -5.1, "upper_mark_eV": -0.2}, "In 5p": {"electrons_per_atom": 0.9, "centre_eV": null, "lower_mark_eV": null, "upper_mark_eV": -1.8}, "Br 4p": {"electrons_per_atom": 5.5, "centre_eV": -2.72, "lower_mark_eV": -4.1, "upper_mark_eV": -1.6}}, "states_at_the_fermi_level_per_eV_per_atom": 0.19, "mean_states_per_eV_per_atom_in_ranges_from_the_fermi_level": {"−1.5 to 0 eV": 0.29, "−0.3 to 0 eV": 0.47, "0 to 0.3 eV": 0.16, "0 to 1.5 eV": 0.033}, "shares_at_the_fermi_level_percent": {"In 5s": 51, "Br 4p": 42, "In 5p": 4, "Ca 3d": 2, "the rest": 2}, "states_at_the_fermi_level_per_eV_per_atom_of_its_element": {"Ca 3d": 0.024, "In 5s": 0.39, "In 5p": 0.027, "Br 4p": 0.13}}, "structure": {"cell": {"a": 13.064, "c": 4.255}, "sites": [["Ca", "3f", 0.3227, 0, 0], ["In", "2d", "1/3", "2/3", 0.5], ["In", "3g", 0.7094, 0, 0.5], ["Br", "3g", 0.1732, 0, 0.5], ["Br", "3g", 0.4689, 0, 0.5], ["Br", "6j", 0.1966, 0.7437, 0]], "relaxed_in": "r²SCAN+rVV10", "starting_structure": "a calculated one from the Alexandria database"}, "ground_state": {"method": "r²SCAN+rVV10", "program": "our DFT code", "energy_above_hull_meV_per_atom": 41, "magnetic_order": "none"}, "notes_on_the_results": {"notes": ["Part of In 5p lies far down, among the s bands, which pull its lower mark down to −15.0 eV, and can pull its centre too, which comes out at −5.22 eV, so neither is given as a value.", "Within 1.5 eV of the Fermi level the density of states, per eV and atom and averaged over about 0.1 eV, is highest (0.58) at −0.20 eV. It stays above half of that from −0.33 to −0.08 eV. Within 1.5 eV of the Fermi level it is lowest (0.000) at +1.40 eV.", "The remaining notes are on the crystal's structure and ground state.", "In our runs, under 1% of the halogen-rich crystals that began from a measured structure were metals without moments. So the real crystal may distort, split its valences or take moments, and have a gap, though HSE06 seldom opened one in such a metal's own structure."]}, "run_times": {"this_property": ["Our DFT code, r²SCAN+rVV10 single point with density of states, 2 runs (20 atoms, 128 k-points, 576-point k-mesh for the density of states): 96 s to 3.4 min each on 16 vCPUs (Intel Xeon).", "Of these, the runs added for the analysis of the shells (methods run: r²SCAN+rVV10) used 54 vCPU-minutes.", "Of these, the runs added for the analysis of the Fermi level (methods run: r²SCAN+rVV10) used 26 vCPU-minutes.", "A calculation may also rest on runs that weren't added for it."]}}